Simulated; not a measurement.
{"subject": "Segregation of P in place of Al to the coincidence interface of Al3Sc(111) with N-terminated WC-type TaN(0001)", "series": ["Guests in place of Al at the coincidence interface of Al3Sc(111) with N-terminated WC-type TaN(0001), in which the guest changes", "P in place of Al at the interfaces of Al3Sc (L12), in which the other material or the faces that meet changes"], "method": "Plane-wave PAW r²SCAN, at a cutoff of 510 eV, with no spin–orbit coupling, zero-point energy or entropy. The periodic cell has 156 sites and one guest for every 0.87 nm² of the interface, 10.0 Å from its images. Its size is fixed, and its second interface, whose atoms are held, is 13.1 Å away across the Al3Sc. The learned potential PET-MAD proposed forms at the interface from 24 starts. r²SCAN relaxed 2 of those forms, mostly the likeliest to be lowest. The perfect crystal, in a cell of 108 sites, was searched likewise. Throughout, the perfect crystal included, the guest replaces one Al atom. It may prefer another sort of site, which isn't compared here. A guest beside a vacancy wasn't tried, and a large one may lie lower there. Nor was it tried on the sites of the TaN or inside that, where it may lie lower. Relaxations ran to 0.015 eV/Å, looser than the program's default, on 4 k-points with a Gaussian smearing of 0.25 eV. Each energy is a single point on 28 k-points, at a smearing of 0.15 eV, with a search for lower electronic states, extrapolated to no smearing. In those the program solves a few k-points and interpolates to the rest, which isn't its default, and the search's trials take a coarser mesh. The other cells' meshes are about as dense. The other methods are such single points on r²SCAN's lowest structures, scaled to their own volume of Al3Sc: PBEsol (480 eV, lengths × 0.9961) and RPBE (480 eV, lengths × 1.0128). Neighbours are an element's atoms up to 1.25 times as far as its nearest. A segregation energy is a form's energy less that of the guest's lowest form in the perfect crystal, so a negative one means that the interface binds it. Whether the guest would dissolve or precipitate isn't tested.", "known_errors": "In our tests on 6 cases at interfaces, twice the area moved the lowest segregation energy by 0.04 eV on average (8% of the mean size, and at most 0.11 eV), and the change in the work of separation by 0.07 eV on average (8% of the mean size, and at most 0.18 eV). Harder searches on other potentials found a form over 0.05 eV lower, in the bulk or at the interface, in none of 20 random cases, and on the faces in 4 of 20. None of those tests had a compound wire or SiO2. ", "lab_check": "Too few measurements could be compared to pass or fail our segregation energies at interfaces. Against the only one, a loosely measured enthalpy at Al's interface with Al₂O₃, r²SCAN bound the guest too weakly, by 57% of the measured size.", "clean_interface": {"method": "r²SCAN", "surface_cells_of_wire_and_partner": [1, 4], "angle_between_their_shortest_lattice_vectors_deg": 0.0, "wire_strain_percent": 0, "partner_principal_strains_percent": [-1.6, -1.6], "wire_thickness_A": 13.1, "partner_thickness_A": 9.9, "wire_atoms_in_a_full_layer": 12, "wire_atoms_added_at_the_interface": 0, "wires_outer_layers": [{"atoms": 12, "spacing_from_the_partners_first_layer_A": 1.2}], "pairs_across_the_interface": {"Al-N": {"shortest_A": 2.01, "within_2.3_A": {"pairs_per_nm2": 31.1, "mean_A": 2.02}}, "Al-Ta": {"shortest_A": 3.06, "within_3.49_A": {"pairs_per_nm2": 31.1, "mean_A": 3.08}}, "Sc-N": {"shortest_A": 2.17, "within_2.89_A": {"pairs_per_nm2": 10.4, "mean_A": 2.17}}, "Sc-Ta": {"shortest_A": 3.2, "within_4.08_A": {"pairs_per_nm2": 10.4, "mean_A": 3.2}}}, "work_of_separation_J_m2": 5.52, "work_of_parting_one_layer_within_the_wire_J_m2": 2.63, "found_by": "learned potentials' searches over translations and the number of the wire's formula units, with the lowest forms relaxed in r²SCAN. The orientation and termination were chosen, and the interface was kept sharp."}, "in_the_perfect_crystal": [{"form": "in place of Al", "r²SCAN": {"site_without_the_guest": {"neighbours": "4 Sc at a mean 2.89 Å and 8 Al at a mean 2.89 Å", "Voronoi_volume_A3": 17.1}, "guest_to_neighbours_A": {"Sc": [2.77, 2.77, 2.77, 2.77], "Al": [2.94, 2.94, 2.94, 2.94, 2.95, 2.95, 2.95, 2.95]}, "guest_Voronoi_volume_A3": 16.9, "largest_move_of_the_host_A": 0.12, "guest_Bader_charge_e": -1.65}}], "at_the_interface": [{"form": "in place of Al, 3.0 Å from the plane (the roomiest site)", "such_places_per_nm2": 10.37, "r²SCAN": {"site_without_the_guest": {"neighbours": "4 Sc at a mean 2.87 Å, 8 Al at a mean 2.91 Å and 3 N at a mean 3.94 Å", "Voronoi_volume_A3": 17.2}, "guest_to_neighbours_A": {"Sc": [2.61, 2.78, 2.78, 2.82], "Al": [2.84, 2.84, 2.92, 2.92, 3.0, 3.01, 3.13, 3.14]}, "guest_Voronoi_volume_A3": 17.0, "largest_move_of_the_host_A": 0.2, "guest_Bader_charge_e": -1.79, "segregation_energy_eV": -0.25}}, {"form": "in place of Al, 1.5 Å from the plane (the tightest site)", "such_places_per_nm2": 10.37, "r²SCAN": {"site_without_the_guest": {"neighbours": "3 N at a mean 2.02 Å", "Voronoi_volume_A3": 12.8}, "guest_off_that_site_A": 0.9, "guest_to_neighbours_A": {"Al": [2.4, 2.4, 2.98, 2.99], "Sc": [2.47, 2.81, 2.82], "N": [2.76, 2.81, 2.81]}, "guest_Voronoi_volume_A3": 14.8, "largest_move_of_the_host_A": 0.23, "guest_Bader_charge_e": -1.96, "segregation_energy_eV": 0.33}}], "lowest_form": {"segregation_energy_eV": {"r²SCAN": -0.25, "PBEsol": -0.19, "RPBE": -0.2}, "agreement": "The methods agree on the sign. In r²SCAN, PBEsol and RPBE the interface binds the guest. They span 0.06 eV, or 24% of the largest."}, "cohesion": {"method": "The cell is parted between its two materials by 13 Å of vacuum, with a dipole correction, and relaxed. The change in the work of separation is the guest's energy on the faces less that in its lowest form at the interface (Rice and Wang's measure), so a positive one strengthens it and a negative one embrittles it. This is ideal brittle parting, with no plasticity, and it matters only as far as the guest gathers there. r²SCAN relaxed 3 of the potential's forms on the faces. The two materials stay joined at the cell's second interface.", "lab_check": "This sort missed its lab check, of the sign of a guest's effect on adhesion. With the guest in the lowest form that counted on either face, r²SCAN (in some cases r²SCAN+rVV10) had the right sign in 12 of 13 cases where it lowers a measured adhesion, and in 6 of 11 where it raises one (3 of 11 before we found values on oxides' faces unsound, and stopped counting them). With the guest kept on the wire's face those were 9 of 13 and 9 of 11. Most of the measurements are loose, and a bare face can be far more reactive than a real one.", "doubts": ["Some of these results are doubtful; see the notes after them."], "with_the_guest_on_the_face_of_the_wire": {"form": "in place of Al, 0.2 Å beneath the outermost plane of the face of Al3Sc", "r²SCAN": {"site_without_the_guest": {"neighbours": "6 Al at a mean 2.91 Å and 3 Sc at a mean 2.94 Å"}, "guest_to_neighbours_A": {"Sc": [2.74, 2.75, 2.82], "Al": [2.75, 2.76, 2.78, 2.78, 3.18, 3.19]}, "largest_move_of_the_host_A": 0.16, "guest_Bader_charge_e": -1.75, "change_in_work_function_eV": -0.07, "segregation_energy_eV": -1.26}, "change_in_work_of_separation_eV_per_guest": {"r²SCAN": -1.01, "PBEsol": -0.92, "RPBE": -0.91}, "at_this_coverage": {"r²SCAN": {"J_m2": -0.19, "percent_of_the_clean_work": -3.4}}, "agreement": "The methods agree on the sign. In r²SCAN, PBEsol and RPBE it lowers the work of this parting, which may not be the easiest. They span 0.10 eV, or 10% of the largest."}, "with_the_guest_on_the_face_of_the_other_material": "No form there counted, so there's no value, though that parting may be the easier one.", "notes_on_the_results": {"doubts": ["The clean Al3Sc parts more easily within itself, so this isn't where the joint would break, and its own atoms may also gain by staying on the other face.", "So its faces are metastable, and the value of a guest that disturbs them is unsure by up to about 1.4 eV."]}}, "structure": {"about": "The lowest form at the interface, relaxed in r²SCAN, in Å, from the guest outwards. The interface is normal to z.", "cell": [[8.669, 5.005, 0.0], [-8.669, 5.005, 0.0], [-2.89, 1.668, 22.965]], "atoms": "P 0.00 0.00 0.00; Sc -1.43 0.82 2.02; Sc 1.35 2.42 -0.21; Sc -1.42 -2.38 -0.20; Sc 1.33 -0.77 -2.36; Al 1.47 0.90 2.26; Al -0.04 -1.73 2.26; Al 1.45 -2.53 -0.13; Al 2.92 0.01 -0.13; Al -1.52 2.59 -0.17; Al -3.00 0.02 -0.17; Al -0.06 1.73 -2.61; Al -1.53 -0.82 -2.61; N 1.43 -0.83 3.30; N 0.03 1.68 3.41; N -1.44 -0.86 3.41; Al 0.03 3.32 2.23; Al -2.86 -1.69 2.23; Al 2.92 -1.69 2.23; Al 2.83 1.68 -2.55; Al -0.04 -3.30 -2.55; Al -2.95 1.70 -2.57; N 2.86 1.70 3.43; N -0.04 -3.33 3.43; N -2.92 1.68 3.41; Ta -0.01 0.00 4.81; Sc 4.33 0.84 2.09; Al -1.45 -4.13 2.22; Al 2.85 3.32 2.22; Al -2.94 3.31 2.24; Al -4.34 0.89 2.24; Sc 4.30 -2.48 -0.20; Al -4.37 -2.48 -0.15; Al 4.28 -0.82 -2.56; Al 2.85 -3.30 -2.56; Al 1.40 4.19 -2.55; Al -2.93 -3.31 -2.55; Sc -4.38 -0.82 -2.51; Al 1.40 0.85 -4.91; Al -0.04 -1.64 -4.91; Sc -1.50 0.86 -4.92; N -1.45 4.17 3.33; N -4.34 -0.83 3.33; N 1.44 4.13 3.42; N -2.86 -3.31 3.42; N 4.33 -0.87 3.42; Ta -1.45 2.50 4.81; Ta -2.89 0.00 4.81; Ta 2.89 0.00 4.81; Ta 1.44 -2.51 4.81; Ta 1.44 2.50 4.83; Ta -1.45 -2.50 4.83; Al 5.78 0.04 -0.16; Al -5.82 -0.02 -0.16; Al 2.84 -1.64 -4.90; Al -0.03 3.35 -4.92; Al -2.92 -1.65 -4.92; N 1.44 -0.83 6.26; N -0.01 1.67 6.27; N -1.45 -0.83 6.27; Sc 4.29 0.85 -4.91; Sc 1.40 -4.15 -4.91; Al 2.84 3.35 -4.92; Al -1.48 -4.14 -4.92; Al -4.38 0.87 -4.92; N -5.75 1.69 3.42; Ta 4.33 2.50 4.81; Ta 0.00 5.00 4.81; Ta -4.34 2.50 4.83; N -2.89 1.67 6.27; N 2.89 1.67 6.27; N 0.00 -3.34 6.27; Al -0.05 0.03 -7.25; Ta 5.77 0.00 4.81; Ta -5.79 0.00 4.81; Sc -7.23 0.83 2.09; Sc 7.19 -0.81 -2.51; N -1.45 4.17 6.26; N 4.33 -0.83 6.27; N -4.34 -0.83 6.26; Ta -0.01 0.00 7.71; Al 5.72 -1.65 -4.92; Al 2.87 0.03 -7.24; Al 1.41 -2.51 -7.24; Al -1.48 2.49 -7.25; Al -2.90 0.03 -7.25; Sc 1.41 2.52 -7.37; Sc -1.48 -2.49 -7.37; Ta 2.88 0.00 7.72; Ta 1.44 -2.50 7.72; Ta -1.45 2.50 7.71; Ta -2.90 0.00 7.71; Ta 1.44 2.50 7.72; Ta -1.45 -2.50 7.72; Al 8.63 0.01 -0.15; N 5.77 1.67 6.27; N -5.79 1.67 6.27; Al 4.30 2.49 -7.25; Al -0.01 -4.97 -7.25; Sc 4.30 -2.49 -7.37; Ta 4.33 2.51 7.72; Ta -0.01 5.01 7.72; Ta -4.34 2.50 7.72; Al 5.72 0.03 -7.26; N 1.44 -0.83 9.16; Al -5.84 0.03 -7.26; N -0.01 1.67 9.16; N -1.45 -0.83 9.16; N -7.23 -0.83 6.27; Ta 5.77 0.00 7.71; Ta -5.79 0.00 7.71; Sc 1.43 -0.83 -9.54; N 2.88 1.67 9.16; N -0.01 -3.33 9.16; N -2.90 1.67 9.16; Al 0.02 1.69 -9.78; Al -1.46 -0.86 -9.78; N 4.33 -0.83 9.16; N -1.45 4.17 9.16; N -4.34 -0.83 9.16; Al 2.85 1.69 -9.78; Al -0.04 -3.32 -9.78; Al -2.93 1.69 -9.78; Sc -4.35 -0.83 -9.54; Ta -0.02 0.01 10.62; Al 1.43 4.14 -9.78; Al -2.87 -3.32 -9.78; Al 4.32 -0.86 -9.78; Al 2.91 -3.32 -9.78; N -0.05 0.03 -10.91; N 5.77 1.67 9.16; N -5.79 1.67 9.16; Ta 1.43 2.51 10.61; Ta -1.46 -2.50 10.61; Ta 2.88 0.01 10.62; Ta 1.43 -2.50 10.62; Ta -1.46 2.50 10.62; Ta -2.90 0.01 10.62; N -1.46 2.46 -10.91; N -2.86 0.03 -10.91; N 2.92 0.03 -10.91; N 1.43 -2.55 -10.91; N 1.43 2.51 -10.98; N -1.46 -2.50 -10.98; N -7.23 -0.83 9.16; Ta 4.32 2.50 10.62; Ta -4.35 2.51 10.61; Sc 7.21 -0.83 -9.54; N 4.32 2.46 -10.91; N 0.03 -4.98 -10.91; N 4.32 -2.50 -10.98; Ta 5.76 0.01 10.62; Ta -5.80 0.01 10.62; N 5.72 0.03 -10.91; N -5.83 0.03 -10.91; Ta -8.68 0.01 10.62"}, "run_times": ["relaxations with the learned potential PET-MAD, which propose the guest's sites, 3 runs (108 to 156 atoms): 104 to 365 s each on 16 vCPUs (AMD EPYC, Intel Xeon).", "r²SCAN relaxation, 11 runs (108 to 156 atoms): 79 to 1,016 s each on 8 vCPUs (AMD EPYC, AMD EPYC 9755, Intel Xeon).", "r²SCAN single point, with a search for lower electronic states, in the DFT code, 2 runs (108 atoms): 355 to 493 s each on 8 vCPUs (AMD EPYC, Intel Xeon).", "PBEsol stresses of the perfect crystal, for its lattice, in the DFT code (4 atoms): 5 s on 16 vCPUs (AMD EPYC).", "PBEsol single point, with a search for lower electronic states, in the DFT code, 2 runs (108 atoms): 109 to 137 s each on 8 vCPUs (AMD EPYC, Intel Xeon).", "RPBE stresses of the perfect crystal, for its lattice, in the DFT code (4 atoms): 5 s on 16 vCPUs (AMD EPYC).", "RPBE single point, with a search for lower electronic states, in the DFT code, 2 runs (108 atoms): 166 to 265 s each on 8 vCPUs (AMD EPYC, Intel Xeon).", "r²SCAN single point, with a search for lower electronic states, in the DFT code, 3 runs (156 atoms): 752 to 1,086 s each on 16 vCPUs (AMD EPYC, Intel Xeon).", "PBEsol single point, with a search for lower electronic states, in the DFT code (156 atoms): 422 s on 16 vCPUs (AMD EPYC).", "PBEsol single point, with a search for lower electronic states, in the DFT code, 2 runs (156 atoms): 28 to 46 s each on one H200.", "RPBE single point, with a search for lower electronic states, in the DFT code (156 atoms): 517 s on 16 vCPUs (Intel Xeon).", "RPBE single point, with a search for lower electronic states, in the DFT code, 2 runs (156 atoms): 23 to 92 s each on one H200.", "r²SCAN single point, with a search for lower electronic states, in the DFT code (156 atoms): 187 s on one H200.", "r²SCAN single point, with a search for lower electronic states, in the DFT code, 2 runs (156 atoms): 198 to 202 s each on one H100.", "PBEsol single point, with a search for lower electronic states, in the DFT code, 2 runs (156 atoms): 45 to 46 s each on one H100.", "RPBE single point, with a search for lower electronic states, in the DFT code, 2 runs (156 atoms): 104 to 112 s each on one H100."]}